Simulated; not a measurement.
{"step": "Cu(hfac)(cod)* → Cu(CF3C(O)CC(CF3)O)(cod)* + H*", "covered_by": "hfac*, 3 in the cell, or 1.6 a nm²", "abbreviations": {"cod": "1,5-cyclooctadiene, C8H12", "hfac": "hexafluoroacetylacetonate, C5HO2F6"}, "face": "θ-CuAl₂(001)", "about": "Part of a network of reactions for the thermal atomic layer deposition of CuAl2 on itself. The slab was cut from the crystal at rev-vdW-DF2's lattice (a = 6.044, c = 4.870 Å), and is 7.1 Å thick, with its lowest 55% of atoms held and Al outermost. In rev-vdW-DF2 it had the lowest surface energy of 29 endings of 9 low-index faces that aren't polar, each in its smallest cell, at chemical potentials midway between those of the film's equilibria with its two neighbouring solids. In rev-vdW-DF2's tests of this slab with Cl, CO and an adatom, a finer k-mesh than the energies' moved an energy of adsorption by up to 0.07 eV (5.8%), a wider cell (where the site was the same) by 0.02 eV (1.8%), and more held layers by 0.10 eV (8.0%), where the percentages are of those energies' mean size. The film is taken to be this form of the crystal, though it may grow in another, or be amorphous.", "method": "Plane-wave PAW DFT in our DFT code. rev-vdW-DF2 made the structures and vibrations, from starts that learned potentials proposed, and r²SCAN+rVV10, optB88-vdW and RPBE are single points on those structures. optB88-vdW is close kin to rev-vdW-DF2, so their agreement shows little. RPBE has no dispersion, so it binds large fragments too weakly, to the slab and to each other. A star marks what is adsorbed. Energies are electronic, with no zero-point energy unless they say so. PET-MAD ran with D3 dispersion. The slab is Al80Cu30, with its lowest 60 atoms held, in a cell of 1.83 nm² by 27.5 Å, with a dipole correction. Its k-mesh is 2×2 shifted for structures and 3×3 for energies, which are extrapolated from a Gaussian smearing of 0.2 eV. Each energy had a search for lower electronic states. rev-vdW-DF2's also tested for a magnet, and the other methods have spin only where it found one. In a bond or a structure the slab's atoms are marked (s) and the layer's (l), and z is from the slab's highest atom under the layer alone. Atoms count as bonded within 1.22 times the sum of their covalent radii plus 0.1 Å, and hollows of different stacking aren't told apart. Wavenumbers are with the slab held still, so by the reduced mass the stretch of a bond to one of its atoms is too low, by up to about half where that atom is much the lighter. The layer is held still too, so the stretch of a heavy atom's bond to one of its light atoms can be several times too low. The layer's copies are spectators, and whatever the equation names is added to them. Every structure has that same count, which stay whole on the slab but are arranged anew, and its energy is taken against the layer alone, as its own search arranged it, which needn't be the lowest way. What is added can squeeze the spectators into the rest of a small cell, which can cost more than on a wide face at this coverage. Only a metal atom that is added, bare or in a complex, may bond to spectators, and not if one of its ligands is their like. Any other bond to one counts as another species, and so as another step. Whether such a layer would form, or last at a process's temperature, isn't tested here. Each reactant and product is at its lowest found, in a cell of its own with the whole layer. But Cu(hfac)(cod)* was sought by landing the free molecule, so a lower form may lie behind a barrier. A path may pass through such a form, and the values still count from the given one.", "the_layer_alone_in_rev-vdW-DF2": {"copies_by_their_bonds": {"C to 1 Al; O to 1 Al; O to 2 Al": 1, "C to 1 Al; O to 2 Al (×2)": 1, "C to 1 Al (×2); C to 2 Al; O to 2 Al (×2)": 1}, "it_rebuilds_the_face": "It moves atoms of the slab by up to about 1.0 Å."}, "search": "The learned potential PET-MAD began 18 scans and 40 guesses with the bonds half made, tried tops in 64 further arrangements of the spectators, and refined the lowest. A further search put DFT's top on the clean face among the spectators. DFT tried only the lowest few paths, and a lower one may exist. Moves between sites, of the spectators too, are taken to be faster than the step.", "known_errors": ["Against 15 barriers of small molecules on Ru, Rh, Ir and NiAl, derived from measurements (three are those of functionals that match molecular beams, one of them RPBE), the mean absolute error was 0.41 eV (46% of the mean size) in rev-vdW-DF2, 0.50 (55%) in r²SCAN+rVV10, 0.35 (39%) in optB88-vdW and 0.16 (18%) in RPBE. On average rev-vdW-DF2 put the 7 from the gas 0.56 eV (77%) too low, the 5 splittings on the surface 0.29 eV (31%) too low and the 3 recombinations 0.28 eV (22%) too high. In rev-vdW-DF2, 29 differences between them of over 0.2 eV (0.87 on average) were 58% off, and 86% had the right sign. So rev-vdW-DF2 missed our pass mark (0.2 eV and 25%, with differences under 50% off and 85% right in sign). RPBE met it. Trends between faces are barely tested. No measured case had a halogen, a precursor or a large ligand, or was on Mo or a silicide.", "In all 26 whole reactions that were checked against tabulated enthalpies (of metal halides, carbonyls and RuO₄), all four methods put the way from the gaseous precursor to the film too far uphill, by a mean 1.6 to 1.9 eV a molecule (47% to 57% of the mean size). Their spread doesn't show this error, and how it's shared among the steps is unknown.", "That check is of clean faces. Among spectators only two values were checked, water's binding among O on Ru and CO's barrier to burning among O on Rh (with 0.44 of a layer, against the measured 0.5), and the mean absolute error was 0.18 eV (20% of the mean size) in rev-vdW-DF2, 0.33 (37%) in r²SCAN+rVV10, 0.18 (21%) in optB88-vdW and 0.27 (30%) in RPBE. These are too few for a pass.", "A lower arrangement may exist. A fragment that is no step's reactant has seldom had such a start.", "It found one for 1 of the 2 that had none.", "In 14 random cases with no spin in the narrower cells, VASP's r²SCAN+rVV10 gave the saddles' heights over their two ends within 0.008 eV of this program's on average (1.0% of their mean size), and 0.04 eV at worst."], "outcome": "The top is a saddle that was converged on DFT's forces, with a negative curvature along its mode. DFT relaxations from its two sides gave the structures before and after it. Those could stop at 0.05 eV/Å, so either may be a shelf and no true minimum.", "top_above_the_reactants_eV": {"covered": {"rev-vdW-DF2": 2.19, "r²SCAN+rVV10": 2.22, "optB88-vdW": 2.25, "RPBE": 2.38, "range": "0.19 eV, 8% of their mean size (0.06 eV without RPBE)"}, "clean": {"r²SCAN+rVV10": 2.09, "optB88-vdW": 2.05, "RPBE": 1.99}}, "top_above_the_free_molecule_eV": {"covered": {"rev-vdW-DF2": -0.34, "r²SCAN+rVV10": -0.69, "optB88-vdW": -0.8, "RPBE": 2.78, "range": "3.58 eV, 311% of their mean size (0.46 eV without RPBE)", "signs": "differ, but only by RPBE's"}, "clean": {"r²SCAN+rVV10": -1.19, "optB88-vdW": -1.39, "RPBE": 1.21}}, "rise_of_the_top_from_the_clean_face_eV": {"r²SCAN+rVV10": 0.49, "optB88-vdW": 0.59, "RPBE": 1.56, "signs": "agree"}, "entrance": "PET-MAD pressed the molecule through the layer onto the slab and lifted it off in several ways, and DFT relaxed only the highest point of the lowest one or two, with the height of its centre held and springs that keep its bonds from stretching far, which can raise it. A point whose layer then moved by over 0.8 Å is passed over, so the easiest way in may be lower. It lay 3.1 Å from the slab, and at -0.69 eV against the free molecule in rev-vdW-DF2. So no clear barrier over the gas was seen, but the potential may hide one further in. The layer moved by up to 0.4 Å in that relaxation, so a point further in may lie higher.", "rates": {"about": "By transition-state theory, at kT/h over the highest in free energy of the top and the two sides, with no tunnelling, diffusion or count of equivalent paths. Where two fragments meet, a constant is per site, and is to be multiplied by both coverages. The adsorbate's atoms vibrate harmonically on a rigid slab, with imaginary modes and those under 50 cm⁻¹ raised to that, which understates the entropy of what is loosely bound. They leave out the layer's own vibrations and the entropy of its arrangements. The products apart have no energy here, so no rise to them is counted.", "°C": [200, 300, 400], "forward": {"rev-vdW-DF2_zero_point_change_to_the_top_eV": -0.23, "rev-vdW-DF2_prefactor_over_the_top_at_300_°C_per_s": "1.1e+13", "log10_rate_constant_per_s": {"rev-vdW-DF2": [-7.8, -4.1, -1.5], "r²SCAN+rVV10": [-8.2, -4.4, -1.7], "optB88-vdW": [-8.5, -4.6, -1.9], "RPBE": [-9.9, -5.8, -2.9], "range": [2.1, 1.7, 1.4], "range_without_RPBE": [0.7, 0.5, 0.4]}}, "from_the_gas": {"about": "Of an ideal gas that is trapped at every collision, and then either leaves or takes this step, on 15 sites a nm². It assumes a free way to where the path begins, which may be a ready hole in the layer, so the real chance may be orders of magnitude lower.", "collisions_per_site_and_s_at_10_Pa": [4100.0, 3800.0, 3500.0], "log10_chance_per_collision_if_the_way_in_is_free": {"rev-vdW-DF2": [-1.8, -2.6, -3.1], "r²SCAN+rVV10": [0.0, -0.1, -0.6], "optB88-vdW": [0.0, 0.0, -0.2], "RPBE": [-35.0, -30.0, -26.5], "range": [35.0, 30.0, 26.3], "range_without_RPBE": [1.8, 2.6, 2.9]}}}, "in_rev-vdW-DF2": {"apart": {"Cu(hfac)(cod)*": "Cu to 3 Al; O to 1 Al (×2); C to 1 Al"}, "along_the_path": {"before": {"eV_against_the_top_on_the_structures_mesh": -2.22, "parting_C24–H25_Å": 1.09, "bonded": "Cu to 3 Al; O to 1 Al (×2); C to 1 Al"}, "top": {"eV_against_the_top_on_the_structures_mesh": 0.0, "parting_C24–H25_Å": 1.72, "bonded": "Cu to 3 Al; O to 1 Al (×2); C to 1 Al (×3); H to 2 Al"}, "after": {"eV_against_the_top_on_the_structures_mesh": -0.26, "parting_C24–H25_Å": 2.5, "bonded": "Cu to 3 Al; O to 1 Al (×2); C to 1 Al (×2); H to 2 Al"}}, "at_the_top": {"bonds_to_the_slab_Å": {"Cu1–Al(s)": [2.48, 2.59, 2.81], "O22–Al(s)": [1.82], "C23–Al(s)": [2.17], "C24–Al(s)": [2.51], "H25–Al(s)": [1.84, 1.96], "C26–Al(s)": [2.32], "O27–Al(s)": [1.82]}, "own_bonds_Å": {"Cu1–C2": 2.16, "Cu1–C4": 2.26, "C2–C4": 1.37, "C4–C6": 1.51, "C6–C9": 1.54, "C9–C12": 1.51, "C12–C14": 1.34, "C14–C16": 1.5, "C2–C19": 1.5, "C16–C19": 1.54, "O22–C23": 1.44, "C23–C24": 1.43, "C24–C26": 1.38, "Cu1–O27": 2.19, "C26–O27": 1.42, "C26–C28": 1.52, "C28–F29": 1.36, "C28–F30": 1.35, "C28–F31": 1.38, "C23–C32": 1.52, "C32–F33": 1.37, "C32–F34": 1.36, "C32–F35": 1.36}, "bader_charge_e": -3.44, "bader_charges_e": {"Cu1": -0.01, "C2": -0.1, "C4": -0.08, "C6": 0.04, "C9": 0.06, "C12": -0.04, "C14": -0.04, "C16": 0.05, "C19": 0.06, "O22": -1.26, "C23": 0.05, "C24": -0.16, "C26": 0.15, "O27": -1.27, "C28": 1.7, "F29": -0.62, "F30": -0.64, "F31": -0.66, "C32": 1.7, "F33": -0.65, "F34": -0.63, "F35": -0.64}, "work_function_eV": {"the_layer_alone": 5.11, "with_it": 4.74}, "wavenumbers_cm-1": "952i 44 50 54 66 68 72 85 85 89 98 105 108 119 124 130 145 158 179 190 198 234 243 266 273 309 323 331 357 365 373 385 436 448 470 481 497 507 518 549 564 586 611 644 670 680 707 722 739 743 754 807 815 840 870 874 901 924 941 953 967 986 995 998 1002 1039 1049 1069 1077 1081 1095 1138 1156 1176 1187 1196 1209 1218 1256 1261 1298 1309 1339 1346 1387 1389 1410 1414 1420 1440 1485 1562 1665 2909 2934 2953 2962 2984 3006 3018 3021 3031 3052 3061 3078", "to_the_nearest_spectators_Å": ["H7–F(l) 2.26", "H3–F(l) 2.33", "Cu1–F(l) 3.03"]}}, "notes": ["Cu(hfac)(cod)* is bound differently on the clean face (Cu to 1 Al; O to 1 Al; C to 1 Al; O to 2 Al), so the two faces' values are of unlike states.", "The two faces' tops are bound in unlike ways, so their difference includes a change of path.", "In RPBE the reactant lies above the free molecule at this structure, so barriers and rates from that state mean little there."], "doubts": ["Some of these results are doubtful; see the notes after them."], "notes_on_the_results": {"doubts": ["Cu(hfac)(cod)*, with the layer, moves an atom of the slab by about 0.82 Å, so it doesn't simply lie on the face as that was cut.", "In rev-vdW-DF2 1 of 7 starts of Cu(hfac)(cod)* didn't stay as they were. The lowest of those became Cu(cod)* + hfac*, 0.78 eV above the given state, which may be short-lived.", "On PET-MAD 18 of 112 starts of Cu(hfac)(cod)* broke up, so it may split where it reaches the slab, as most of those starts put it in a ready hole in the layer. Its state is only the lowest that stayed whole.", "In rev-vdW-DF2 4 of 5 starts of Cu(hfac)(cod)* on the clean face didn't stay as they were. The lowest of those became Cu(cod)* + hfac*, 0.62 eV below the given state, which may be short-lived.", "On PET-MAD 19 of 112 starts of Cu(hfac)(cod)* on the clean face broke up, so it may split as it lands. Its state is only the lowest that stayed whole.", "The top, with the layer, moves an atom of the slab by about 0.78 Å, so it doesn't simply lie on the face as that was cut."]}, "run_times": ["a search for a fragment's layers with the learned potential PET-MAD (208 atoms): 3,384 s on 16 vCPUs (AMD EPYC).", "anneals by molecular dynamics, and relaxations with a learned potential, and not DFT (152 atoms): 115 s on one shared H100.", "relaxations with a learned potential, and not DFT (152 atoms): 2 s on one shared H100.", "rev-vdW-DF2 relaxation of a slab in our DFT code, 5 runs (152 atoms): 135 to 186 s each on 16 vCPUs (AMD EPYC).", "rev-vdW-DF2 single point on a slab in our DFT code, with a search for lower electronic states, 2 runs (152 atoms): 69 to 231 s each on 16 vCPUs (AMD EPYC).", "a search for a fragment's poses with the learned potential PET-MAD (145 atoms): 3,083 s on 16 vCPUs (AMD EPYC).", "a search for a step's saddles with the learned potential PET-MAD, 3 runs (145 to 187 atoms): 3,482 to 6,667 s each on 16 vCPUs (AMD EPYC, Intel Xeon).", "a search for a fragment's poses among spectators with the learned potential PET-MAD (187 atoms): 4,496 s on 16 vCPUs (AMD EPYC).", "rev-vdW-DF2 search for a saddle and its ends in our DFT code, with the learned potential PET-MAD choosing the steps, 3 runs (187 atoms): 2,433 to 4,167 s each on 16 vCPUs (AMD EPYC, Intel Xeon).", "a run of our DFT code that needed more memory, 2 runs (152 to 187 atoms): 260 to 878 s each on 16 vCPUs (AMD EPYC, Intel Xeon).", "rev-vdW-DF2 single point on a slab in our DFT code, with a search for lower electronic states, 2 runs (152 to 187 atoms): 236 to 265 s each on 32 vCPUs (AMD EPYC).", "r²SCAN+rVV10 single point on a slab in our DFT code, with a search for lower electronic states, 2 runs (152 to 187 atoms): 349 to 891 s each on 16 vCPUs (AMD EPYC, Intel Xeon).", "optB88-vdW single point on a slab in our DFT code, with a search for lower electronic states, 2 runs (152 to 187 atoms): 121 to 349 s each on 16 vCPUs (AMD EPYC, Intel Xeon).", "RPBE single point on a slab in our DFT code, with a search for lower electronic states, 2 runs (152 to 187 atoms): 83 to 176 s each on 16 vCPUs (AMD EPYC, Intel Xeon).", "rev-vdW-DF2 force constants of an adsorbate by finite differences in our DFT code, 6 runs (187 atoms): 1,155 to 3,886 s each on 16 vCPUs (AMD EPYC, Intel Xeon)."]}